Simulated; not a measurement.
{"formula": "K5CrO4F2", "space_group": "Amm2", "property": "magnetic ordering temperature, exchange couplings and magnons", "method": {"name": "r²SCAN+U (U = 1 eV on Cr) fit to collinear orders' energies, with a classical Monte Carlo", "program": "The DFT code and UppASD 6.0.2", "known_error": "On oxides and fluorides with a U it was mostly too low, and came within a quarter of the measured ordering temperature for 7 of 9 in our first test but only 1 of 11 in a second, where it gave 0.1 to 2 times the measured one, and it was far too high for a ferromagnetic iodide."}, "notes": ["These values belong to the calculated collinear order, which may well not be the real one, and another order would have others.", "The couplings are from the energies of collinear orders, with the relaxed crystal held. 10 runs were made, in cells of up to 24 atoms. The k-meshes have 40 to 54 points.", "The model leaves out anisotropy, which can hold a collinear order against a small gain.", "The Curie–Weiss temperature is much rougher than an ordering temperature, and can have the wrong sign where couplings compete.", "A coupling's neighbours are the number of such pairs that an atom of its first site has, on average.", "With the same couplings, quantum spins S would have mean-field and Curie–Weiss temperatures (S + 1)/S times as large as these classical ones.", "With a U the couplings and magnons may still be too strong. Classical spins order too low, which can hide that in the temperature.", "The remaining notes are on the crystal's structure and ground state.", "r²SCAN+U can choose the wrong magnetic order, or give one to a crystal that really has none."], "caution": "Some of these results are doubtful; see the notes after them.", "structure": {"cell": {"a": 7.616, "b": 9.491, "c": 6.198}, "sites": [["K", "2a", 0, 0, 0], ["K", "8f", 0.2628, 0.1876, 0.481], ["Cr", "2b", 0.5, 0, 0.9799], ["O", "4c", 0.3197, 0, 0.144], ["O", "4e", 0.5, 0.1427, 0.8126], ["F", "4d", 0, 0.2173, 0.7417]], "relaxed_in": "r²SCAN+U (U = 1 eV on Cr)", "starting_structure": "a calculated one from the Alexandria database"}, "values": {"curie_temperature_K": null, "mean_field_temperature_K": null, "curie_weiss_temperature_K": -1.5, "model_keeps_the_order": false, "magnon_bandwidth_meV": null, "mean_spins_with_what_they_induce_μB": {"Cr": 1.0}, "chief_couplings": [{"pair": "Cr–Cr", "distance_Å": 5.67, "neighbours": 4, "J_meV": -0.05}, {"pair": "Cr–Cr", "distance_Å": 6.2, "neighbours": 2, "J_meV": -0.08}]}, "ground_state": {"method": "r²SCAN+U", "program": "dft", "energy_above_hull_meV_per_atom": 39, "magnetic_order": "ferromagnetic", "kind_of_order_is_decided_in_this_method": false}, "notes_on_the_results": {"notes": ["They are fitted to E = −Σ J e·e over pairs of unit vectors, so a positive J favours parallel spins. There are 3 couplings, out to 7.6 Å, which take in those of longer bonds. Of the couplings, 1 is too small to tell from none, and taken as none. The fit misses the energies by 0.00 meV per spin, where those energies span 0.27 meV per spin. One of the orders lies 0.27 meV per spin below the calculated order.", "All of one atom's couplings add up to: Cr −0.38 meV.", "Cooled in UppASD, the model ends in a spiral or canted state, 0.28 meV per spin below this order. In that state the Cr–Cr pairs at 5.67 Å that are parallel in this order have a mean cosine of −0.35, and the Cr–Cr pairs at 6.20 Å that are parallel in this order have a mean cosine of −0.75.", "In a classical Monte Carlo (UppASD) the cooled state orders at 0.22 K, against 0.74 K in mean field. Since that state isn't the collinear order that was calculated, neither of its temperatures is given as a value. In one direction its order has next to no stiffness, since its layers or chains are hardly coupled or since couplings cancel, and a lone layer or chain of such spins never quite orders. So the Monte Carlo's figure is only an estimate: the temperature at which the order spreads across the finite sample that was simulated, or across one of its layers. Whether and where the real crystal orders would depend on its anisotropy and on quantum fluctuations, which are left out.", "The remaining notes are on the crystal's structure and ground state.", "The magnetic order is undecided, since the lowest states are too close to rank with confidence.", "The gap depends on the order: in r²SCAN+U and on the same k-points, another state, with opposed spins and no net moment, has a gap that is 0.10 eV wider.", "In our tests on oxides of tetravalent or pentavalent Cr, so narrow a gap in r²SCAN with a U was typically a quarter of HSE06's. So it may be several times too narrow, though the only one that we could set against measurement was too wide."]}, "run_times": {"this_property": ["r²SCAN+U single point, 10 runs (24 atoms, spin-polarised): from 17 s (45 k-points) to 32 s (42 k-points) on 16 vCPUs (Intel Xeon), summing to 3.9 min.", "UppASD, classical Heisenberg Monte Carlo temperature scan with the model's ground state (1 spin and 3 couplings per cell, supercells of some thousands of spins): 41 s on 16 vCPUs (AMD EPYC).", "Together these used 73 vCPU-minutes."]}}